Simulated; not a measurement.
{"material": "amorphous Ba₀.₇Si₀.₃O₁.₃ on 4H-SiC", "family": "amorphous insulators on GaN and silicon carbide", "design": {"channel": "4H-SiC", "host": "Ba", "guest": "Si", "share": 0.3, "nitrogen": 0}, "what": "one periodic stack of amorphous Ba₀.₇Si₀.₃O₁.₃ and 4H-SiC(0001), with two interfaces", "formula": "Ba28C120H24O64Si132", "method": "Quenched from the melt with the learned potential PET-MAD, and partly relaxed in r²SCAN with the channel's inner planes held. The barriers use this stack's line-up, HSE06 edges for the channel, and dielectric-dependent PBE0 edges for the vibrating glass. The channel is two mirrored halves, whose backs are capped with hydrogen and face each other across a gap.", "check_against_measurements": {"summary": "Barriers for holes were compared with 18 photoemission values from three groups, mostly of simple oxides on GaN. A change of insulator within one group's values was 0.63 eV off, against 1.03 eV for predicting no change, but among the metal oxides alone it was hardly better than predicting no change. Barriers for electrons failed the same check (1.6 eV off, no better than no change), and oxynitrides, the interface's own dipole and the other properties are unchecked.", "properties": {"barrier for holes": {"bar": "missed, with an error in a change of 0.63 eV, where 0.5 was allowed and predicting no change gives 1.03", "least_change_taken_as_resolved": "0.65 eV"}}, "failed": {"barrier for electrons": "an error in a change of 1.63 eV, against a bar of 0.50 and 1.60 for predicting no change"}}, "known_limit": "Against 12 measured cases on GaN and SiC, ten of this method's conduction edges were within about 0.8 eV, as often high as low. MgO's was about 3 eV too low, and that of an oxide of Al and Ti 1.5 eV too high. So a change in the barrier for electrons between insulators was no better than predicting none.", "caveats": ["By our own rule, a cell is partly crystallised if its cations' strongest Bragg peak is over half a perfect crystal's. Glassy ones have 0.15 to 0.4 of it, and some lie between.", "The hybrid's gaps of these glasses can miss those of real films by about 2 eV either way. Silica's is 9.9 eV against a measured 8.9 (Afanas'ev and Stesmans, 2000), and MgO's barriers on GaN are 2.3 eV for holes and 0.1 for electrons, against a measured 1.2 and 2.8 (Supardan and colleagues, 2019)."], "quench_ps": 13.8, "partly_crystallised": false, "strongest_bragg_peak_of_the_cations": 0.208, "barriers_ev": {"electrons": 1.397, "holes": 0.949}, "r2scan_gap_at_one_k_point_ev": 1.737, "largest_force_left_ev_angstrom": 0.122, "structure_from_learned_potential": {"lattice_angstrom": [[9.228, 5.328, 0.0], [-9.228, 5.328, 0.0], [0.0, 0.0, 49.323]], "sites_fractional": [["Si", 0.9925, 0.4974, 0.5588], ["Si", 0.164, 0.8304, 0.5579], ["Si", 0.0031, 0.0069, 0.5567], ["Si", 0.1656, 0.3358, 0.5576], ["Si", 0.3342, 0.6654, 0.5574], ["Si", 0.3324, 0.164, 0.553], ["Si", 0.4989, 0.4993, 0.5581], ["Si", 0.6701, 0.8429, 0.5562], ["Si", 0.4957, 0.9941, 0.5545], ["Si", 0.6633, 0.3308, 0.5529], ["Si", 0.8298, 0.6699, 0.5578], ["Si", 0.8335, 0.1666, 0.5466], ["C", 0.1632, 0.6626, 0.5448], ["C", 0.3308, 0.9957, 0.5423], ["C", 0.1683, 0.1705, 0.5431], ["C", 0.3328, 0.4991, 0.544], ["C", 0.4992, 0.8325, 0.543], ["C", 0.4988, 0.334, 0.5422], ["C", 0.6641, 0.6696, 0.5444], ["C", 0.8365, 0.0016, 0.5415], ["C", 0.6636, 0.1629, 0.5416], ["C", 0.8303, 0.5008, 0.5439], ["C", 0.9992, 0.8354, 0.5443], ["C", 0.9994, 0.3359, 0.5432], ["Si", 0.1657, 0.6659, 0.5058], ["Si", 0.3319, 0.998, 0.5043], ["Si", 0.1671, 0.1675, 0.5047], ["Si", 0.3336, 0.4999, 0.5055], ["Si", 0.499, 0.8322, 0.5047], ["Si", 0.4997, 0.3346, 0.5042], ["Si", 0.6657, 0.6669, 0.5056], ["Si", 0.8339, 0.9989, 0.5034], ["Si", 0.6654, 0.1657, 0.5031], ["Si", 0.8335, 0.5015, 0.5051], ["Si", 0.0, 0.8335, 0.5056], ["Si", 0.0014, 0.3353, 0.5041], ["C", 0.1667, 0.5, 0.4919], ["C", 0.3333, 0.8333, 0.4919], ["C", 0.1667, 1.0, 0.4919], ["C", 0.3333, 0.3333, 0.4919], ["C", 0.5, 0.6667, 0.4919], ["C", 0.5, 0.1667, 0.4919], ["C", 0.6667, 0.5, 0.4919], ["C", 0.8333, 0.8333, 0.4919], ["C", 0.6667, 1.0, 0.4919], ["C", 0.8333, 0.3333, 0.4919], ["C", 0.0, 0.6667, 0.4919], ["C", 0.0, 0.1667, 0.4919], ["Si", 0.1667, 0.5, 0.4535], ["Si", 0.3333, 0.8333, 0.4535], ["Si", 0.1667, 1.0, 0.4535], ["Si", 0.3333, 0.3333, 0.4535], ["Si", 0.5, 0.6667, 0.4535], ["Si", 0.5, 0.1667, 0.4535], ["Si", 0.6667, 0.5, 0.4535], ["Si", 0.8333, 0.8333, 0.4535], ["Si", 0.6667, 1.0, 0.4535], ["Si", 0.8333, 0.3333, 0.4535], ["Si", 0.0, 0.6667, 0.4535], ["Si", 0.0, 0.1667, 0.4535], ["C", 0.1667, 0.6667, 0.4407], ["C", 0.3333, 0.0, 0.4407], ["C", 0.1667, 0.1667, 0.4407], ["C", 0.3333, 0.5, 0.4407], ["C", 0.5, 0.8333, 0.4407], ["C", 0.5, 0.3333, 0.4407], ["C", 0.6667, 0.6667, 0.4407], ["C", 0.8333, 0.0, 0.4407], ["C", 0.6667, 0.1667, 0.4407], ["C", 0.8333, 0.5, 0.4407], ["C", 0.0, 0.8333, 0.4407], ["C", 0.0, 0.3333, 0.4407], ["Si", 0.1667, 0.6667, 0.4025], ["Si", 0.3333, 0.0, 0.4025], ["Si", 0.1667, 0.1667, 0.4025], ["Si", 0.3333, 0.5, 0.4025], ["Si", 0.5, 0.8333, 0.4025], ["Si", 0.5, 0.3333, 0.4025], ["Si", 0.6667, 0.6667, 0.4025], ["Si", 0.8333, 0.0, 0.4025], ["Si", 0.6667, 0.1667, 0.4025], ["Si", 0.8333, 0.5, 0.4025], ["Si", 0.0, 0.8333, 0.4025], ["Si", 0.0, 0.3333, 0.4025], ["C", 1.0, 0.5, 0.3898], ["C", 0.1667, 0.8333, 0.3898], ["C", 0.0, 0.0, 0.3898], ["C", 0.1667, 0.3333, 0.3898], ["C", 0.3333, 0.6667, 0.3898], ["C", 0.3333, 0.1667, 0.3898], ["C", 0.5, 0.5, 0.3898], ["C", 0.6667, 0.8333, 0.3898], ["C", 0.5, 1.0, 0.3898], ["C", 0.6667, 0.3333, 0.3898], ["C", 0.8333, 0.6667, 0.3898], ["C", 0.8333, 0.1667, 0.3898], ["Si", 1.0, 0.5, 0.3514], ["Si", 0.1667, 0.8333, 0.3514], ["Si", 0.0, 0.0, 0.3514], ["Si", 0.1667, 0.3333, 0.3514], ["Si", 0.3333, 0.6667, 0.3514], ["Si", 0.3333, 0.1667, 0.3514], ["Si", 0.5, 0.5, 0.3514], ["Si", 0.6667, 0.8333, 0.3514], ["Si", 0.5, 1.0, 0.3514], ["Si", 0.6667, 0.3333, 0.3514], ["Si", 0.8333, 0.6667, 0.3514], ["Si", 0.8333, 0.1667, 0.3514], ["C", 0.1667, 0.6667, 0.3386], ["C", 0.3333, 0.0, 0.3386], ["C", 0.1667, 0.1667, 0.3386], ["C", 0.3333, 0.5, 0.3386], ["C", 0.5, 0.8333, 0.3386], ["C", 0.5, 0.3333, 0.3386], ["C", 0.6667, 0.6667, 0.3386], ["C", 0.8333, 0.0, 0.3386], ["C", 0.6667, 0.1667, 0.3386], ["C", 0.8333, 0.5, 0.3386], ["C", 0.0, 0.8333, 0.3386], ["C", 0.0, 0.3333, 0.3386], ["H", 0.1667, 0.6667, 0.3169], ["H", 0.3333, 0.0, 0.3169], ["H", 0.1667, 0.1667, 0.3169], ["H", 0.3333, 0.5, 0.3169], ["H", 0.5, 0.8333, 0.3169], ["H", 0.5, 0.3333, 0.3169], ["H", 0.6667, 0.6667, 0.3169], ["H", 0.8333, 0.0, 0.3169], ["H", 0.6667, 0.1667, 0.3169], ["H", 0.8333, 0.5, 0.3169], ["H", 0.0, 0.8333, 0.3169], ["H", 0.0, 0.3333, 0.3169], ["Si", 0.0022, 0.5013, 0.9985], ["Si", 0.1677, 0.8378, 0.9971], ["Si", 0.0005, 0.0048, 0.997], ["Si", 0.1678, 0.34, 0.9978], ["Si", 0.3374, 0.6697, 0.01], ["Si", 0.3386, 0.1733, 0.9992], ["Si", 0.5058, 0.5014, 0.0007], ["Si", 0.6698, 0.8352, 0.9983], ["Si", 0.4971, 0.998, 0.9979], ["Si", 0.6666, 0.3333, 0.0002], ["Si", 0.8366, 0.669, 0.0085], ["Si", 0.8346, 0.1702, 0.9967], ["C", 0.1686, 0.6699, 0.0124], ["C", 0.3328, 0.0029, 0.0115], ["C", 0.1691, 0.1711, 0.011], ["C", 0.3384, 0.5016, 0.013], ["C", 0.5049, 0.8368, 0.0135], ["C", 0.5029, 0.3358, 0.0138], ["C", 0.6686, 0.6688, 0.0133], ["C", 0.8343, 0.0026, 0.0114], ["C", 0.666, 0.1666, 0.0115], ["C", 0.8352, 0.5, 0.0128], ["C", 0.0028, 0.8376, 0.0123], ["C", 0.0009, 0.336, 0.012], ["Si", 0.1661, 0.6673, 0.0515], ["Si", 0.3333, 0.0011, 0.0501], ["Si", 0.1662, 0.1672, 0.0499], ["Si", 0.3336, 0.4984, 0.0519], ["Si", 0.5023, 0.8358, 0.0519], ["Si", 0.5001, 0.3327, 0.0514], ["Si", 0.6666, 0.6674, 0.0519], ["Si", 0.8341, 0.0015, 0.0499], ["Si", 0.6663, 0.1663, 0.0501], ["Si", 0.8333, 0.4983, 0.0517], ["Si", 0.0016, 0.8359, 0.0513], ["Si", 0.9996, 0.3327, 0.0501], ["C", 0.1667, 0.5, 0.0637], ["C", 0.3333, 0.8333, 0.0637], ["C", 0.1667, 1.0, 0.0637], ["C", 0.3333, 0.3333, 0.0637], ["C", 0.5, 0.6667, 0.0637], ["C", 0.5, 0.1667, 0.0637], ["C", 0.6667, 0.5, 0.0637], ["C", 0.8333, 0.8333, 0.0637], ["C", 0.6667, 1.0, 0.0637], ["C", 0.8333, 0.3333, 0.0637], ["C", 0.0, 0.6667, 0.0637], ["C", 0.0, 0.1667, 0.0637], ["Si", 0.1667, 0.5, 0.1021], ["Si", 0.3333, 0.8333, 0.1021], ["Si", 0.1667, 1.0, 0.1021], ["Si", 0.3333, 0.3333, 0.1021], ["Si", 0.5, 0.6667, 0.1021], ["Si", 0.5, 0.1667, 0.1021], ["Si", 0.6667, 0.5, 0.1021], ["Si", 0.8333, 0.8333, 0.1021], ["Si", 0.6667, 1.0, 0.1021], ["Si", 0.8333, 0.3333, 0.1021], ["Si", 0.0, 0.6667, 0.1021], ["Si", 0.0, 0.1667, 0.1021], ["C", 0.1667, 0.6667, 0.1149], ["C", 0.3333, 0.0, 0.1149], ["C", 0.1667, 0.1667, 0.1149], ["C", 0.3333, 0.5, 0.1149], ["C", 0.5, 0.8333, 0.1149], ["C", 0.5, 0.3333, 0.1149], ["C", 0.6667, 0.6667, 0.1149], ["C", 0.8333, 0.0, 0.1149], ["C", 0.6667, 0.1667, 0.1149], ["C", 0.8333, 0.5, 0.1149], ["C", 0.0, 0.8333, 0.1149], ["C", 0.0, 0.3333, 0.1149], ["Si", 0.1667, 0.6667, 0.1532], ["Si", 0.3333, 0.0, 0.1532], ["Si", 0.1667, 0.1667, 0.1532], ["Si", 0.3333, 0.5, 0.1532], ["Si", 0.5, 0.8333, 0.1532], ["Si", 0.5, 0.3333, 0.1532], ["Si", 0.6667, 0.6667, 0.1532], ["Si", 0.8333, 0.0, 0.1532], ["Si", 0.6667, 0.1667, 0.1532], ["Si", 0.8333, 0.5, 0.1532], ["Si", 0.0, 0.8333, 0.1532], ["Si", 0.0, 0.3333, 0.1532], ["C", 1.0, 0.5, 0.1658], ["C", 0.1667, 0.8333, 0.1658], ["C", 0.0, 0.0, 0.1658], ["C", 0.1667, 0.3333, 0.1658], ["C", 0.3333, 0.6667, 0.1658], ["C", 0.3333, 0.1667, 0.1658], ["C", 0.5, 0.5, 0.1658], ["C", 0.6667, 0.8333, 0.1658], ["C", 0.5, 1.0, 0.1658], ["C", 0.6667, 0.3333, 0.1658], ["C", 0.8333, 0.6667, 0.1658], ["C", 0.8333, 0.1667, 0.1658], ["Si", 1.0, 0.5, 0.2042], ["Si", 0.1667, 0.8333, 0.2042], ["Si", 0.0, 0.0, 0.2042], ["Si", 0.1667, 0.3333, 0.2042], ["Si", 0.3333, 0.6667, 0.2042], ["Si", 0.3333, 0.1667, 0.2042], ["Si", 0.5, 0.5, 0.2042], ["Si", 0.6667, 0.8333, 0.2042], ["Si", 0.5, 1.0, 0.2042], ["Si", 0.6667, 0.3333, 0.2042], ["Si", 0.8333, 0.6667, 0.2042], ["Si", 0.8333, 0.1667, 0.2042], ["C", 0.1667, 0.6667, 0.217], ["C", 0.3333, 0.0, 0.217], ["C", 0.1667, 0.1667, 0.217], ["C", 0.3333, 0.5, 0.217], ["C", 0.5, 0.8333, 0.217], ["C", 0.5, 0.3333, 0.217], ["C", 0.6667, 0.6667, 0.217], ["C", 0.8333, 0.0, 0.217], ["C", 0.6667, 0.1667, 0.217], ["C", 0.8333, 0.5, 0.217], ["C", 0.0, 0.8333, 0.217], ["C", 0.0, 0.3333, 0.217], ["H", 0.1667, 0.6667, 0.2387], ["H", 0.3333, 0.0, 0.2387], ["H", 0.1667, 0.1667, 0.2387], ["H", 0.3333, 0.5, 0.2387], ["H", 0.5, 0.8333, 0.2387], ["H", 0.5, 0.3333, 0.2387], ["H", 0.6667, 0.6667, 0.2387], ["H", 0.8333, 0.0, 0.2387], ["H", 0.6667, 0.1667, 0.2387], ["H", 0.8333, 0.5, 0.2387], ["H", 0.0, 0.8333, 0.2387], ["H", 0.0, 0.3333, 0.2387], ["Ba", 0.3107, 0.4912, 0.6966], ["O", 0.823, 0.6693, 0.5906], ["O", 0.0427, 0.1376, 0.6521], ["O", 0.0041, 0.0324, 0.5888], ["O", 0.2005, 0.1451, 0.8354], ["Ba", 0.8861, 0.188, 0.701], ["O", 0.1665, 0.4504, 0.9049], ["O", 0.0002, 0.5176, 0.9665], ["O", 0.4608, 0.244, 0.8564], ["O", 0.7664, 0.9455, 0.8209], ["Ba", 0.5602, 0.0826, 0.8105], ["O", 0.2834, 0.3301, 0.8756], ["O", 0.6818, 0.9806, 0.6686], ["O", 0.9315, 0.611, 0.8984], ["Si", 0.5504, 0.8399, 0.6829], ["O", 0.5305, 0.3741, 0.9212], ["O", 0.0215, 0.0427, 0.7029], ["O", 0.2125, 0.4063, 0.7891], ["Si", 0.2147, 0.041, 0.8107], ["O", 0.3989, 0.4116, 0.7517], ["O", 0.5559, 0.6933, 0.7989], ["O", 0.4817, 0.12, 0.7279], ["Ba", 0.2762, 0.6826, 0.9467], ["O", 0.6574, 0.8115, 0.9664], ["Si", 0.1493, 0.3749, 0.8753], ["O", 0.1868, 0.3702, 0.9661], ["Ba", 0.1755, 0.648, 0.6262], ["Ba", 0.8706, 0.7478, 0.7939], ["Ba", 0.2153, 0.1068, 0.7445], ["Ba", 0.4405, 0.4111, 0.8121], ["O", 0.8352, 0.4669, 0.7033], ["Ba", 0.484, 0.643, 0.8867], ["O", 0.482, 0.9656, 0.9664], ["Ba", 0.8783, 0.1695, 0.6177], ["O", 0.4101, 0.7599, 0.6626], ["Si", 0.8274, 0.4182, 0.8], ["Ba", 0.8649, 0.7558, 0.6983], ["O", 0.1496, 0.337, 0.5901], ["Ba", 0.206, 0.7976, 0.8776], ["O", 0.2051, 0.0527, 0.885], ["Ba", 0.7227, 0.4691, 0.865], ["O", 0.7514, 0.832, 0.9049], ["O", 0.8528, 0.3393, 0.6563], ["Ba", 0.91, 0.386, 0.9244], ["O", 0.3723, 0.2089, 0.9659], ["Ba", 0.8532, 0.737, 0.9387], ["O", 0.0027, 0.9975, 0.9648], ["Ba", 0.7445, 0.4632, 0.6238], ["Ba", 0.5825, 0.75, 0.7498], ["O", 0.639, 0.2897, 0.5857], ["O", 0.4939, 0.8097, 0.8406], ["O", 0.8328, 0.1781, 0.9645], ["O", 0.1896, 0.4856, 0.85], ["Ba", 0.4208, 0.0588, 0.6762], ["Ba", 0.2644, 0.6682, 0.8076], ["Si", 0.1256, 0.098, 0.6761], ["Ba", 0.2898, 0.2857, 0.623], ["O", 0.352, 0.6737, 0.59], ["O", 0.4983, 0.4869, 0.5912], ["Ba", 0.5571, 0.7166, 0.6208], ["Ba", 0.9847, 0.2242, 0.8154], ["O", 0.4991, 0.0126, 0.5884], ["O", 0.0802, 0.0099, 0.791], ["O", 0.35, 0.155, 0.5866], ["Si", 0.4916, 0.1525, 0.5992], ["O", 0.6918, 0.8879, 0.588], ["O", 0.3646, 0.1434, 0.7942], ["O", 0.5026, 0.8958, 0.7113], ["Si", 0.5208, 0.3538, 0.9527], ["O", 0.9974, 0.2217, 0.8736], ["O", 0.2985, 0.5927, 0.7478], ["O", 0.8082, 0.6876, 0.7451], ["O", 0.1674, 0.8313, 0.5907], ["O", 0.66, 0.3483, 0.9668], ["O", 0.6705, 0.6905, 0.8456], ["Si", 0.254, 0.4276, 0.7572], ["O", 0.9467, 0.6224, 0.6582], ["Si", 0.2955, 0.1877, 0.8647], ["O", 0.816, 0.3392, 0.8291], ["Ba", 0.0581, 0.5967, 0.7402], ["O", 0.4977, 0.1893, 0.6303], ["O", 0.2092, 0.8998, 0.8245], ["Ba", 0.0039, 0.8682, 0.6225], ["O", 0.2506, 0.8654, 0.7321], ["O", 0.1528, 0.8237, 0.9652], ["O", 0.1528, 0.9679, 0.6659], ["Ba", 0.9129, 0.9418, 0.8668], ["Ba", 0.6404, 0.3877, 0.7452], ["O", 0.9698, 0.4763, 0.5914], ["Si", 0.6208, 0.7884, 0.8266], ["O", 0.7908, 0.3002, 0.7758], ["Ba", 0.6549, 0.9799, 0.9296], ["O", 0.6998, 0.4633, 0.8003], ["O", 0.9834, 0.5659, 0.7941], ["O", 0.5948, 0.7205, 0.6929], ["O", 0.4002, 0.8034, 0.906], ["O", 0.1241, 0.3172, 0.7369], ["Ba", 0.1731, 0.1978, 0.9296], ["O", 0.2857, 0.2413, 0.6811], ["Si", 0.9295, 0.483, 0.676], ["Si", 0.4252, 0.9509, 0.7363], ["O", 0.0835, 0.5001, 0.6858], ["O", 0.5204, 0.4943, 0.9677], ["O", 0.4824, 0.9255, 0.7648]]}, "structure_after_r2scan": {"lattice_angstrom": [[9.228, 5.328, 0.0], [-9.228, 5.328, 0.0], [0.0, 0.0, 49.323]], "sites_fractional": [["Si", 0.9926, 0.4965, 0.5587], ["Si", 0.1638, 0.8295, 0.5579], ["Si", 0.0034, 0.0053, 0.5564], ["Si", 0.1657, 0.3343, 0.5575], ["Si", 0.3338, 0.6645, 0.5576], ["Si", 0.3325, 0.1636, 0.5531], ["Si", 0.498, 0.4973, 0.5578], ["Si", 0.6696, 0.8422, 0.5563], ["Si", 0.4951, 0.994, 0.5546], ["Si", 0.6635, 0.3307, 0.5528], ["Si", 0.8287, 0.6682, 0.5577], ["Si", 0.8329, 0.1655, 0.5462], ["C", 0.1635, 0.6622, 0.5448], ["C", 0.3303, 0.9955, 0.5423], ["C", 0.1684, 0.1694, 0.543], ["C", 0.3323, 0.4984, 0.5439], ["C", 0.4987, 0.8321, 0.5431], ["C", 0.4987, 0.3329, 0.542], ["C", 0.6635, 0.6688, 0.5443], ["C", 0.8362, 0.0008, 0.5415], ["C", 0.6636, 0.1626, 0.5415], ["C", 0.8303, 0.5002, 0.5438], ["C", 0.9986, 0.8338, 0.5442], ["C", 0.9991, 0.3346, 0.5432], ["Si", 0.1657, 0.6657, 0.5059], ["Si", 0.3317, 0.9977, 0.5045], ["Si", 0.1675, 0.1674, 0.5048], ["Si", 0.3335, 0.4996, 0.5056], ["Si", 0.4988, 0.832, 0.5049], ["Si", 0.4997, 0.3346, 0.5043], ["Si", 0.6653, 0.6668, 0.5056], ["Si", 0.8339, 0.9989, 0.5034], ["Si", 0.6653, 0.1655, 0.503], ["Si", 0.8335, 0.5014, 0.5052], ["Si", 0.0, 0.8333, 0.5056], ["Si", 0.0013, 0.3349, 0.5041], ["C", 0.1667, 0.5, 0.4919], ["C", 0.3333, 0.8333, 0.4919], ["C", 0.1667, 1.0, 0.4919], ["C", 0.3333, 0.3333, 0.4919], ["C", 0.5, 0.6667, 0.4919], ["C", 0.5, 0.1667, 0.4919], ["C", 0.6667, 0.5, 0.4919], ["C", 0.8333, 0.8333, 0.4919], ["C", 0.6667, 1.0, 0.4919], ["C", 0.8333, 0.3333, 0.4919], ["C", 0.0, 0.6667, 0.4919], ["C", 0.0, 0.1667, 0.4919], ["Si", 0.1667, 0.5, 0.4535], ["Si", 0.3333, 0.8333, 0.4535], ["Si", 0.1667, 1.0, 0.4535], ["Si", 0.3333, 0.3333, 0.4535], ["Si", 0.5, 0.6667, 0.4535], ["Si", 0.5, 0.1667, 0.4535], ["Si", 0.6667, 0.5, 0.4535], ["Si", 0.8333, 0.8333, 0.4535], ["Si", 0.6667, 1.0, 0.4535], ["Si", 0.8333, 0.3333, 0.4535], ["Si", 0.0, 0.6667, 0.4535], ["Si", 0.0, 0.1667, 0.4535], ["C", 0.1667, 0.6667, 0.4407], ["C", 0.3333, 0.0, 0.4407], ["C", 0.1667, 0.1667, 0.4407], ["C", 0.3333, 0.5, 0.4407], ["C", 0.5, 0.8333, 0.4407], ["C", 0.5, 0.3333, 0.4407], ["C", 0.6667, 0.6667, 0.4407], ["C", 0.8333, 0.0, 0.4407], ["C", 0.6667, 0.1667, 0.4407], ["C", 0.8333, 0.5, 0.4407], ["C", 0.0, 0.8333, 0.4407], ["C", 0.0, 0.3333, 0.4407], ["Si", 0.1667, 0.6667, 0.4025], ["Si", 0.3333, 0.0, 0.4025], ["Si", 0.1667, 0.1667, 0.4025], ["Si", 0.3333, 0.5, 0.4025], ["Si", 0.5, 0.8333, 0.4025], ["Si", 0.5, 0.3333, 0.4025], ["Si", 0.6667, 0.6667, 0.4025], ["Si", 0.8333, 0.0, 0.4025], ["Si", 0.6667, 0.1667, 0.4025], ["Si", 0.8333, 0.5, 0.4025], ["Si", 0.0, 0.8333, 0.4025], ["Si", 0.0, 0.3333, 0.4025], ["C", 1.0, 0.5, 0.3898], ["C", 0.1667, 0.8333, 0.3898], ["C", 0.0, 0.0, 0.3898], ["C", 0.1667, 0.3333, 0.3898], ["C", 0.3333, 0.6667, 0.3898], ["C", 0.3333, 0.1667, 0.3898], ["C", 0.5, 0.5, 0.3898], ["C", 0.6667, 0.8333, 0.3898], ["C", 0.5, 1.0, 0.3898], ["C", 0.6667, 0.3333, 0.3898], ["C", 0.8333, 0.6667, 0.3898], ["C", 0.8333, 0.1667, 0.3898], ["Si", 1.0, 0.5, 0.3514], ["Si", 0.1667, 0.8333, 0.3514], ["Si", 0.0, 0.0, 0.3514], ["Si", 0.1667, 0.3333, 0.3514], ["Si", 0.3333, 0.6667, 0.3514], ["Si", 0.3333, 0.1667, 0.3514], ["Si", 0.5, 0.5, 0.3514], ["Si", 0.6667, 0.8333, 0.3514], ["Si", 0.5, 1.0, 0.3514], ["Si", 0.6667, 0.3333, 0.3514], ["Si", 0.8333, 0.6667, 0.3514], ["Si", 0.8333, 0.1667, 0.3514], ["C", 0.1667, 0.6667, 0.3386], ["C", 0.3333, 0.0, 0.3386], ["C", 0.1667, 0.1667, 0.3386], ["C", 0.3333, 0.5, 0.3386], ["C", 0.5, 0.8333, 0.3386], ["C", 0.5, 0.3333, 0.3386], ["C", 0.6667, 0.6667, 0.3386], ["C", 0.8333, 0.0, 0.3386], ["C", 0.6667, 0.1667, 0.3386], ["C", 0.8333, 0.5, 0.3386], ["C", 0.0, 0.8333, 0.3386], ["C", 0.0, 0.3333, 0.3386], ["H", 0.1667, 0.6667, 0.3169], ["H", 0.3333, 0.0, 0.3169], ["H", 0.1667, 0.1667, 0.3169], ["H", 0.3333, 0.5, 0.3169], ["H", 0.5, 0.8333, 0.3169], ["H", 0.5, 0.3333, 0.3169], ["H", 0.6667, 0.6667, 0.3169], ["H", 0.8333, 0.0, 0.3169], ["H", 0.6667, 0.1667, 0.3169], ["H", 0.8333, 0.5, 0.3169], ["H", 0.0, 0.8333, 0.3169], ["H", 0.0, 0.3333, 0.3169], ["Si", 0.0026, 0.5026, 0.9987], ["Si", 0.1692, 0.8381, 0.9977], ["Si", 0.9979, 0.0015, 0.9968], ["Si", 0.1647, 0.3363, 0.9969], ["Si", 0.3352, 0.6684, 0.0093], ["Si", 0.338, 0.1718, 0.9996], ["Si", 0.5036, 0.5004, 0.0008], ["Si", 0.665, 0.8321, 0.9986], ["Si", 0.4998, 0.0003, 0.9978], ["Si", 0.6663, 0.3339, 0.0003], ["Si", 0.8349, 0.6682, 0.0083], ["Si", 0.8344, 0.1698, 0.997], ["C", 0.1673, 0.6697, 0.013], ["C", 0.3343, 0.0031, 0.0117], ["C", 0.1674, 0.1689, 0.0107], ["C", 0.3355, 0.4999, 0.0125], ["C", 0.5023, 0.8361, 0.0136], ["C", 0.5019, 0.3354, 0.0139], ["C", 0.6671, 0.6675, 0.0134], ["C", 0.8323, 0.0008, 0.0112], ["C", 0.667, 0.1679, 0.0116], ["C", 0.8346, 0.4999, 0.0129], ["C", 0.0021, 0.8363, 0.0122], ["C", 0.0006, 0.3358, 0.0118], ["Si", 0.1661, 0.6672, 0.0515], ["Si", 0.3337, 0.0009, 0.0501], ["Si", 0.1657, 0.1668, 0.0496], ["Si", 0.3329, 0.4981, 0.0515], ["Si", 0.5015, 0.8355, 0.0517], ["Si", 0.4999, 0.3327, 0.0513], ["Si", 0.6665, 0.667, 0.0519], ["Si", 0.8335, 0.0008, 0.0497], ["Si", 0.6662, 0.1665, 0.05], ["Si", 0.8332, 0.4984, 0.0517], ["Si", 0.0013, 0.8353, 0.0512], ["Si", 0.9998, 0.3328, 0.0499], ["C", 0.1667, 0.5, 0.0637], ["C", 0.3333, 0.8333, 0.0637], ["C", 0.1667, 1.0, 0.0637], ["C", 0.3333, 0.3333, 0.0637], ["C", 0.5, 0.6667, 0.0637], ["C", 0.5, 0.1667, 0.0637], ["C", 0.6667, 0.5, 0.0637], ["C", 0.8333, 0.8333, 0.0637], ["C", 0.6667, 1.0, 0.0637], ["C", 0.8333, 0.3333, 0.0637], ["C", 0.0, 0.6667, 0.0637], ["C", 0.0, 0.1667, 0.0637], ["Si", 0.1667, 0.5, 0.1021], ["Si", 0.3333, 0.8333, 0.1021], ["Si", 0.1667, 1.0, 0.1021], ["Si", 0.3333, 0.3333, 0.1021], ["Si", 0.5, 0.6667, 0.1021], ["Si", 0.5, 0.1667, 0.1021], ["Si", 0.6667, 0.5, 0.1021], ["Si", 0.8333, 0.8333, 0.1021], ["Si", 0.6667, 1.0, 0.1021], ["Si", 0.8333, 0.3333, 0.1021], ["Si", 0.0, 0.6667, 0.1021], ["Si", 0.0, 0.1667, 0.1021], ["C", 0.1667, 0.6667, 0.1149], ["C", 0.3333, 0.0, 0.1149], ["C", 0.1667, 0.1667, 0.1149], ["C", 0.3333, 0.5, 0.1149], ["C", 0.5, 0.8333, 0.1149], ["C", 0.5, 0.3333, 0.1149], ["C", 0.6667, 0.6667, 0.1149], ["C", 0.8333, 0.0, 0.1149], ["C", 0.6667, 0.1667, 0.1149], ["C", 0.8333, 0.5, 0.1149], ["C", 0.0, 0.8333, 0.1149], ["C", 0.0, 0.3333, 0.1149], ["Si", 0.1667, 0.6667, 0.1532], ["Si", 0.3333, 0.0, 0.1532], ["Si", 0.1667, 0.1667, 0.1532], ["Si", 0.3333, 0.5, 0.1532], ["Si", 0.5, 0.8333, 0.1532], ["Si", 0.5, 0.3333, 0.1532], ["Si", 0.6667, 0.6667, 0.1532], ["Si", 0.8333, 0.0, 0.1532], ["Si", 0.6667, 0.1667, 0.1532], ["Si", 0.8333, 0.5, 0.1532], ["Si", 0.0, 0.8333, 0.1532], ["Si", 0.0, 0.3333, 0.1532], ["C", 1.0, 0.5, 0.1658], ["C", 0.1667, 0.8333, 0.1658], ["C", 0.0, 0.0, 0.1658], ["C", 0.1667, 0.3333, 0.1658], ["C", 0.3333, 0.6667, 0.1658], ["C", 0.3333, 0.1667, 0.1658], ["C", 0.5, 0.5, 0.1658], ["C", 0.6667, 0.8333, 0.1658], ["C", 0.5, 1.0, 0.1658], ["C", 0.6667, 0.3333, 0.1658], ["C", 0.8333, 0.6667, 0.1658], ["C", 0.8333, 0.1667, 0.1658], ["Si", 1.0, 0.5, 0.2042], ["Si", 0.1667, 0.8333, 0.2042], ["Si", 0.0, 0.0, 0.2042], ["Si", 0.1667, 0.3333, 0.2042], ["Si", 0.3333, 0.6667, 0.2042], ["Si", 0.3333, 0.1667, 0.2042], ["Si", 0.5, 0.5, 0.2042], ["Si", 0.6667, 0.8333, 0.2042], ["Si", 0.5, 1.0, 0.2042], ["Si", 0.6667, 0.3333, 0.2042], ["Si", 0.8333, 0.6667, 0.2042], ["Si", 0.8333, 0.1667, 0.2042], ["C", 0.1667, 0.6667, 0.217], ["C", 0.3333, 0.0, 0.217], ["C", 0.1667, 0.1667, 0.217], ["C", 0.3333, 0.5, 0.217], ["C", 0.5, 0.8333, 0.217], ["C", 0.5, 0.3333, 0.217], ["C", 0.6667, 0.6667, 0.217], ["C", 0.8333, 0.0, 0.217], ["C", 0.6667, 0.1667, 0.217], ["C", 0.8333, 0.5, 0.217], ["C", 0.0, 0.8333, 0.217], ["C", 0.0, 0.3333, 0.217], ["H", 0.1667, 0.6667, 0.2387], ["H", 0.3333, 0.0, 0.2387], ["H", 0.1667, 0.1667, 0.2387], ["H", 0.3333, 0.5, 0.2387], ["H", 0.5, 0.8333, 0.2387], ["H", 0.5, 0.3333, 0.2387], ["H", 0.6667, 0.6667, 0.2387], ["H", 0.8333, 0.0, 0.2387], ["H", 0.6667, 0.1667, 0.2387], ["H", 0.8333, 0.5, 0.2387], ["H", 0.0, 0.8333, 0.2387], ["H", 0.0, 0.3333, 0.2387], ["Ba", 0.3023, 0.4703, 0.6978], ["O", 0.8195, 0.6652, 0.5904], ["O", 0.036, 0.112, 0.6517], ["O", 0.005, 0.0296, 0.5886], ["O", 0.2008, 0.099, 0.8366], ["Ba", 0.8916, 0.1601, 0.6988], ["O", 0.2016, 0.4342, 0.9019], ["O", 0.0049, 0.5256, 0.9667], ["O", 0.4652, 0.1899, 0.8566], ["O", 0.759, 0.9038, 0.8249], ["Ba", 0.5462, 0.043, 0.8128], ["O", 0.3015, 0.2945, 0.8742], ["O", 0.651, 0.9651, 0.6728], ["O", 0.95, 0.5914, 0.8979], ["Si", 0.5319, 0.8084, 0.6844], ["O", 0.5201, 0.3679, 0.9216], ["O", 0.025, 0.006, 0.7009], ["O", 0.1979, 0.3484, 0.7892], ["Si", 0.2192, 0.0044, 0.8107], ["O", 0.3851, 0.3811, 0.7494], ["O", 0.5483, 0.6593, 0.8014], ["O", 0.4518, 0.071, 0.7286], ["Ba", 0.313, 0.7069, 0.9495], ["O", 0.6376, 0.7978, 0.9671], ["Si", 0.1676, 0.3393, 0.8743], ["O", 0.1761, 0.3566, 0.9648], ["Ba", 0.175, 0.6487, 0.6265], ["Ba", 0.8493, 0.7069, 0.7957], ["Ba", 0.2004, 0.0674, 0.7456], ["Ba", 0.4258, 0.378, 0.8158], ["O", 0.8163, 0.4274, 0.7031], ["Ba", 0.5024, 0.606, 0.8942], ["O", 0.4948, 0.9755, 0.9661], ["Ba", 0.8874, 0.1705, 0.6151], ["O", 0.4032, 0.7189, 0.6618], ["Si", 0.819, 0.3833, 0.8021], ["Ba", 0.8556, 0.7183, 0.701], ["O", 0.1489, 0.3328, 0.59], ["Ba", 0.2363, 0.7716, 0.8758], ["O", 0.2127, 0.014, 0.8865], ["Ba", 0.7236, 0.4276, 0.8656], ["O", 0.775, 0.8097, 0.9078], ["O", 0.8409, 0.316, 0.6547], ["Ba", 0.9627, 0.3788, 0.9263], ["O", 0.3733, 0.2043, 0.9662], ["Ba", 0.8936, 0.7143, 0.9391], ["O", 0.9966, 0.9879, 0.9646], ["Ba", 0.747, 0.462, 0.624], ["Ba", 0.56, 0.7074, 0.7513], ["O", 0.6395, 0.2904, 0.5856], ["O", 0.4802, 0.7742, 0.8425], ["O", 0.8366, 0.177, 0.9647], ["O", 0.1874, 0.4277, 0.8466], ["Ba", 0.4464, 0.0602, 0.6762], ["Ba", 0.2588, 0.6314, 0.8064], ["Si", 0.1306, 0.077, 0.6746], ["Ba", 0.2898, 0.2834, 0.6239], ["O", 0.3511, 0.671, 0.5902], ["O", 0.4959, 0.482, 0.5907], ["Ba", 0.5572, 0.7067, 0.6201], ["Ba", 0.9777, 0.1852, 0.8184], ["O", 0.4985, 0.0141, 0.5885], ["O", 0.0756, 0.9571, 0.7926], ["O", 0.3504, 0.1562, 0.5867], ["Si", 0.4922, 0.1545, 0.5994], ["O", 0.6925, 0.8878, 0.588], ["O", 0.3619, 0.1194, 0.7935], ["O", 0.4558, 0.8346, 0.7122], ["Si", 0.5185, 0.3517, 0.9532], ["O", 0.0151, 0.186, 0.8772], ["O", 0.2755, 0.5533, 0.7519], ["O", 0.7832, 0.64, 0.7471], ["O", 0.166, 0.8296, 0.5906], ["O", 0.6603, 0.3523, 0.9669], ["O", 0.6521, 0.6466, 0.8489], ["Si", 0.2372, 0.3858, 0.7576], ["O", 0.9425, 0.5996, 0.6602], ["Si", 0.3021, 0.1433, 0.8652], ["O", 0.8097, 0.2961, 0.83], ["Ba", 0.0282, 0.5409, 0.743], ["O", 0.5003, 0.1936, 0.6304], ["O", 0.24, 0.8761, 0.8239], ["Ba", 0.9994, 0.8631, 0.6221], ["O", 0.2182, 0.8174, 0.7371], ["O", 0.1624, 0.8289, 0.9656], ["O", 0.1779, 0.9659, 0.6616], ["Ba", 0.9199, 0.8972, 0.8679], ["Ba", 0.6165, 0.3419, 0.7481], ["O", 0.9699, 0.4735, 0.5912], ["Si", 0.6083, 0.7497, 0.8301], ["O", 0.789, 0.279, 0.7758], ["Ba", 0.6856, 0.9728, 0.93], ["O", 0.6884, 0.4235, 0.8043], ["O", 0.9732, 0.5349, 0.7977], ["O", 0.5966, 0.7042, 0.6937], ["O", 0.4234, 0.7879, 0.9084], ["O", 0.1071, 0.283, 0.7366], ["Ba", 0.1782, 0.1709, 0.9291], ["O", 0.2809, 0.23, 0.6803], ["Si", 0.9168, 0.4518, 0.6762], ["Si", 0.3941, 0.9018, 0.7376], ["O", 0.0671, 0.4607, 0.6861], ["O", 0.5132, 0.4897, 0.9677], ["O", 0.4658, 0.885, 0.7654]]}, "definitions": "The barrier for holes is the channel's valence edge less the insulator's, and that for electrons is the insulator's conduction edge less the channel's. By our own rule, the glass's valence edge passes over one filled level for every 20 anions, which in oxides usually puts it 0.2 to 0.7 eV under the highest, and with nitrogen can put it further. Its conduction edge passes over up to as many empty levels that are spread over fewer than ten atoms.", "run_times": ["r²SCAN and HSE06 on the channel's crystal (8 atoms): 8 s on 16 vCPUs (Intel Xeon).", "melt, quench and vibrations of the glass with PET-MAD, 6 runs (99 atoms): 3,023 to 3,166 s each on 4 vCPUs (AMD EPYC).", "r²SCAN relaxation of the glass in the DFT code, 6 runs (99 atoms): 298 to 809 s each on 16 vCPUs (AMD EPYC, Intel Xeon).", "levels of the glass in the DFT code, once with HSE06 and twice with dielectric-dependent PBE0, 6 runs (99 atoms): 233 to 550 s each on 16 vCPUs (AMD EPYC, Intel Xeon).", "melt and quench of the insulator on the channel with PET-MAD, 10 runs (272 atoms): 1,048 to 2,804 s each on 16 vCPUs (AMD EPYC, Intel Xeon).", "r²SCAN relaxation of the stack in the DFT code, 10 runs (368 atoms): 197 to 683 s each on 16 vCPUs (AMD EPYC, Intel Xeon)."]}